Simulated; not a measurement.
{"formula": "InPO4", "space_group": "I4_1/amd", "property": "relaxed structure and formation energy", "method": {"name": "r²SCAN", "program": "dft", "known_error": "On oxides and halides in our tests, it missed measured formation enthalpies by 0.07 eV per atom and volumes by 1% on average. Its competing phases and elements may have used any of our builds. Put on one zero, their energies agreed within 0.13 meV per atom in nine of ten, but about one magnetic run in fifty ended in another state."}, "notes": ["A learned potential took the relaxation's first steps, and DFT finished it. No distortion of lower symmetry was looked for, except any that an order of spins or orbitals brings, so the crystal may be unstable against one.", "The hull is built from a list of measured and predicted phases of these elements, in the same method. Most of those were relaxed by a learned potential and then loosely by DFT, which in a few left the potential's cell as it was.", "The gap in r²SCAN is typically 20 to 30% too narrow, by our tests."], "structure": {"origin_choice": 2, "cell": {"a": 6.688, "c": 5.903}, "sites": [["In", "4a", 0, 0.75, 0.125], ["P", "4b", 0, 0.25, 0.375], ["O", "16h", 0, 0.072, 0.2087]], "relaxed_in": "r²SCAN", "before_relaxation": {"source": "a calculated one from the Open Quantum Materials Database", "space_group": "I4_1/amd", "origin_choice": 2, "cell": {"a": 6.716, "c": 5.927}, "sites": [["In", "4a", 0, 0.75, 0.125], ["P", "4b", 0, 0.25, 0.375], ["O", "16h", 0, 0.0719, 0.2082]]}}, "values": {"formation_energy_eV_per_atom": -2.215, "energy_above_hull_meV_per_atom": 38, "cohesive_energy_eV_per_atom": 5.07, "band_gap_eV": 3.98, "gap_is_direct": true, "least_direct_gap_eV": 3.98, "density_g_per_cm3": 5.28, "volume_Å3_per_atom": 11.0, "magnetic_order": "none", "dimensions_of_bonding": 3, "is_polar": false, "nearest_neighbours_Å": {"P–O": 1.54, "In–O": 2.21}, "neighbours": {"In": "8 O (4 at 2.21 and 4 at 2.30 Å) [distorted InO₈ triangular dodecahedron]", "P": "4 O at 1.54 Å", "O": "1 P at 1.54 Å and 2 In at 2.21 and 2.30 Å"}, "shortest_distances_of_other_pairs_Å": {"In–In": 3.66}, "lowest_mixture_of_other_formulas": [{"formula": "In4(P2O7)3", "space_group": "P2_1/c", "share_of_atoms": 0.861, "formation_energy_eV_per_atom": -2.249, "structure_is_from": "the Materials Project"}, {"formula": "In2O3", "space_group": "Ia-3", "share_of_atoms": 0.139, "formation_energy_eV_per_atom": -1.851, "structure_is_from": "the Materials Project"}], "energy_above_that_mixture_meV_per_atom": -22}, "measured": ["Measured on InPO4 (Cmcm): band gap 3.8 eV.", "Measured on InPO4 (orthorhombic, Cmcm): band gap 4.5 eV.", "Measured on InPO4 (orthorhombic, Cmcm): density 4.9 g/cm³ (298 K).", "Measured on InPO4 (orthorhombic, Cmcm): density 4.828 g/cm³.", "Measured on InPO4 (Cmcm): volume 11.75 Å³/atom (diffraction)."], "notes_on_the_results": {"notes": ["Through its 8 O, In shares edges with 4 In and 2 P, and corners with 4 P. Through its 4 O, P shares edges with 2 In, and corners with 4 In.", "The formation energy is relative to tetragonal In, black P (measured enthalpies usually start from red P or else from white P, which lies higher) and O₂ molecules.", "The crystal lies 38 meV per atom above another structure of this formula, a measured one (COD 2310636) in space group Cmcm. That structure has a formation energy of −2.253 eV per atom and 12.2 Å³ per atom, and is listed with 12 atoms in its primitive cell. On its own mesh of k-points, that structure's gap is 3.3 eV in r²SCAN.", "No moments survive from a start with parallel spins.", "The band gap is direct, at Γ."]}, "run_times": {"relaxation_and_ground_state": ["The learned potential PET-MAD, first guess at the structure, which DFT may not use (12 atoms): 9 s on 4 vCPUs (Intel Xeon).", "r²SCAN single point, 2 runs (12 atoms): 9 s (4×4×4 k-mesh, spin-polarised) and 10 s (7×7×7 k-mesh) on 4 vCPUs (Intel Xeon).", "r²SCAN relaxation (12 atoms, 4×4×4 k-mesh, 5 steps): 7 s on 4 vCPUs (Intel Xeon).", "r²SCAN single point with band energies, 2 runs (12 atoms, 4×4×4 k-mesh): 4 s (bands at 3 k-points) and 10 s (bands at 50 k-points) on 4 vCPUs (Intel Xeon).", "Together these used 3.3 vCPU-minutes."]}}